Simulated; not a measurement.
{"formula": "AgPdCrO4", "space_group": "Imma", "property": "electric field gradients and quadrupole couplings", "method": {"name": "r²SCAN+U (U = 1 eV on Cr)", "program": "dft", "known_error": "In our tests on 74 crystals, none a known magnet or with a U, 83 quadrupole couplings lay typically 10% from the measured ones, but small ones can be far off, and in four salts with nearly degenerate d orbitals Fe's Mössbauer splittings were mostly 1.6 to 3 times too large."}, "notes": ["The gradients are for atoms at rest. Vzz is the tensor's principal value of largest size. A coupling is the size of eQVzz/h, for the isotope's tabulated quadrupole moment Q (Stone, IAEA, INDC(NDS)-0833, 2021). A site's number counts its element's sites in the structure's order.", "The gradients are those of the magnetic state, whose order, uneven filling of the orbitals or slight distortion can give a site a gradient or an asymmetry that the structure's symmetry forbids. Where it makes a site's atoms differ, the largest is given. An NQR line leaves out the hyperfine field of that order, which would split it.", "The remaining notes are on the crystal's structure and ground state.", "In our tests on oxides, the gap in r²SCAN with a U missed measured ones by 0.5 eV on average, and was about as often too wide as too narrow.", "r²SCAN+U can choose the wrong magnetic order, or give one to a crystal that really has none."], "caution": "Some of these results are doubtful; see the notes after them.", "structure": {"cell": {"a": 6.046, "b": 6.339, "c": 8.677}, "sites": [["Ag", "4e", 0, 0.25, 0.6401], ["Pd", "4a", 0, 0, 0], ["Cr", "4c", 0.25, 0.25, 0.25], ["O", "8h", 0, 0.0469, 0.2324], ["O", "8i", 0.2133, 0.25, 0.0203]], "relaxed_in": "r²SCAN+U (U = 1 eV on Cr)", "starting_structure": "a calculated one from the Alexandria database"}, "values": {"sites": {"Ag": {"Vzz_1e21_V_per_m2": -3.1, "asymmetry": 0.0}, "Pd": {"Vzz_1e21_V_per_m2": null}, "Cr": {"Vzz_1e21_V_per_m2": -3.28, "asymmetry": 0.87, "isotope": "53Cr", "quadrupole_coupling_size_MHz": 11.9, "highest_NQR_line_MHz": 6.66}, "O1": {"Vzz_1e21_V_per_m2": 8.21, "asymmetry": 0.05, "Vzz_axis": "towards a neighbouring Pd", "isotope": "17O", "quadrupole_coupling_size_MHz": 5.08, "highest_NQR_line_MHz": 1.52}, "O2": {"Vzz_1e21_V_per_m2": -8.1, "asymmetry": 0.57, "Vzz_axis": "at 16° to its shortest bond (to Cr)", "isotope": "17O", "quadrupole_coupling_size_MHz": 5.01, "highest_NQR_line_MHz": 1.42}}}, "ground_state": {"method": "r²SCAN+U", "program": "dft", "energy_above_hull_meV_per_atom": 46, "magnetic_order": "antiferromagnetic"}, "notes_on_the_results": {"notes": ["In 10²¹ V/m², Vzz comes out as −3.02 (asymmetry 0.44) at Pd. That isn't given as a value, since it's what is left of large parts that cancel, on which our codes have disagreed.", "By Löwdin's projections, O1's p orbital along the axis of Vzz holds 1.53 electrons, and the two across it 1.74 each on average; O2's p orbital along the axis of Vzz holds 1.77 electrons, and the two across it 1.58 each on average. These counts move charge from anions to cations, so they compare only between sites with like neighbours, and to about 0.03 electron. In our tests such counts followed large changes of a gradient, but not always those of about 10%.", "Where the asymmetry is near 1, Vzz's sign and axis say little."]}, "run_times": {"this_property": ["r²SCAN+U single point with electric field gradients (28 atoms, 108 k-points, spin-polarised): 36 s on 16 vCPUs (AMD EPYC).", "r²SCAN+U single point (28 atoms, 108 k-points, spin-polarised): 44 s on 16 vCPUs (AMD EPYC).", "Together these used 21 vCPU-minutes."]}}